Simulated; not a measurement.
{"formula": "Fe2CuAl2", "space_group": "R-3m", "property": "altermagnetism and spin splitting", "method": {"name": "r²SCAN", "program": "dft", "known_error": "Its classing of a given order agreed with a second analysis for all 137 antiferromagnets in our tests, so it is as sure as the calculated order and structure."}, "notes": ["The remaining notes are on the crystal's structure and ground state.", "r²SCAN puts the magnetic metals Cr, Fe and Co too low in energy beside many of their compounds, so one that has been made can seem unstable, most of all where that element is among its competing phases.", "r²SCAN can give a metal moments that are too large, or that the real one lacks, and can choose the wrong order."], "structure": {"cell": {"a": 4.086, "c": 13.001}, "sites": [["Fe", "6c", 0, 0, 0.193], ["Cu", "3a", 0, 0, 0], ["Al", "6c", 0, 0, 0.3977]], "relaxed_in": "r²SCAN", "starting_structure": "a calculated one from the Alexandria database"}, "values": {"is_altermagnet": false, "largest_spin_moment_within_a_sphere_μB": 2.48}, "ground_state": {"method": "r²SCAN", "program": "dft", "energy_above_hull_meV_per_atom": 43, "magnetic_order": "antiferromagnetic"}, "notes_on_the_results": {"notes": ["In the calculated order, spins are parallel out to 4.09 Å, and opposed in all of the Fe–Fe pairs at 4.34 Å and in none at 4.77 Å. The real crystal's pattern can be another.", "It isn't an altermagnet, since a translation takes one spin's atoms to the other's, which makes the two spins' bands the same at every k-point. None of the orders that were searched is one."]}}